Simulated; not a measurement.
{"formula": "Ag2HgSiSe3S", "space_group": "Cm", "property": "surface energy and band edges", "of": {"face": "(0 1 0)", "termination": "AgSe, with HgSiSeS at 1.79 Å beneath it as cut"}, "method": {"name": "r²SCAN+rVV10 on a slab", "program": "dft"}, "notes": ["The cut breaks 8.3 Ag–Se (2.59 to 2.70 Å) and 4.2 Hg–Se (2.66 Å) bonds per nm², for the two new faces together.", "The slab is bare and stoichiometric. A learned potential (PET-OMat) chose its cut and starting positions, from which r²SCAN+rVV10 relaxed it, with its middle held.", "The values leave out spin–orbit coupling.", "The remaining notes are on the crystal's structure and ground state.", "r²SCAN+rVV10 puts Cu's and Ag's filled d levels too high, so such a compound's gap is typically 0.6 to 1.1 eV too narrow, and can close."], "caution": "Some of these results are doubtful; see the notes after them.", "structure": {"cell": {"a": 8.233, "b": 8.092, "c": 7.083, "beta": 124.71}, "sites": [["Ag", "4b", 0, 0.2216, 0], ["Hg", "2a", 0.5828, 0, 0.5001], ["Si", "2a", 1.0372, 0, 0.4786], ["Se", "2a", 0.6978, 0, 0.2221], ["Se", "4b", 0.1248, 0.2211, 0.7218], ["S", "2a", 0.1646, 0, 0.2918]], "relaxed_in": "r²SCAN+rVV10", "starting_structure": "a calculated one from the Open Quantum Materials Database", "slab": {"atoms": 40, "thickness_A": 20.2, "surface_cell": {"a": 7.08, "b": 7.18, "gamma": 109.5}}}, "values": {"surface_energy_J_per_m2": null, "ionisation_energy_eV": null, "electron_affinity_eV": null}, "ground_state": {"method": "r²SCAN+rVV10", "program": "dft", "energy_above_hull_meV_per_atom": 42, "magnetic_order": "none"}, "notes_on_the_results": {"notes": ["More than 3.5 Å below the face, neighbouring atoms move 0.5 Å against each other as the slab relaxes, so it may no longer be a piece of this crystal. So its figures are unreliable, and none is given as a value.", "The remaining notes are on the crystal's structure and ground state.", "The crystal's relaxation moved far from the starting structure."], "on_the_method": {"known_error": "None applies, since it gives no value."}}, "run_times": {"this_property": ["The learned potential PET-OMat, first guess at the structure, which DFT may not use (8 atoms): 15 s on 4 vCPUs (AMD EPYC).", "The learned potential PET-OMat, screening and relaxations of candidate slabs, 4 runs (at most 128 atoms): from 45 s (1 face) to 3.2 min (13 faces) on 16 vCPUs, summing to 6.8 min.", "r²SCAN+rVV10 single point, 16 runs: from 14 s (16 atoms, 84 k-points) to 6.2 min (64 atoms, 40 k-points, cell with vacuum) on 16 vCPUs (AMD EPYC), summing to 32 min.", "r²SCAN+rVV10 single point, 3 runs: from 30 s (8 atoms, 150 k-points) to 49 s (8 atoms, 144 k-points) on 4 vCPUs, summing to 2.1 min.", "r²SCAN+rVV10 relaxation in a fixed cell, 5 runs (cell with vacuum): from 57 s (24 atoms, 16 k-points, 8 steps) to 4.6 min (64 atoms, 12 k-points, 9 steps) on 16 vCPUs (AMD EPYC), summing to 14 min.", "r²SCAN+rVV10 single point with band energies, 2 runs (cell with vacuum): 94 s (40 atoms, 16 k-points, bands at 20 k-points) and 3.6 min (64 atoms, 12 k-points, bands at 17 k-points) on 16 vCPUs (AMD EPYC).", "r²SCAN+rVV10 single point with band energies, 2 runs (8 atoms, bands at 1 k-point): 15 s (75 k-points) and 17 s (100 k-points) on 4 vCPUs (AMD EPYC).", "HSE06 single point with band energies (8 atoms, 75 k-points, bands at 2 k-points): 60 s on 16 vCPUs (Intel Xeon).", "HSE06 single point (48 atoms, 6 k-points, cell with vacuum): 27 min on 32 vCPUs (AMD EPYC).", "Together these used 30 vCPU-hours.", "These runs were for 5 cuts of its faces together."]}}